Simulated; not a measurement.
{"formula": "Li2Ta4O11", "space_group": "R-3c", "property": "orbital make-up of the electronic states", "method": {"name": "r²SCAN, with Löwdin's projections of the states", "program": "our DFT code", "known_error": "In our tests on 61 crystals, our DFT code and VASP agreed within 0.05 eV on a centre and 1 point on a share nine times in ten, but another choice of orbitals often changes a share by 10 to 60% of itself, and typically moves a centre by 0.1 eV, or by 0.3 for an early metal's d and 0.7 for a metal's p."}, "notes": ["Our DFT code projects the states on free atoms' orbitals, made orthogonal by Löwdin's method, and our own script averages over energy, so counts and shares are approximate.", "A shell's centre is the mean energy of the middle 80% of its filled states, over all its element's atoms, and its marks are the means around their 10% and 90% points. Its count includes its share of the bonds, so a formally empty shell has one too.", "What a shell has below the lowest energy that is counted, as in the 2s bands of N, O and F, is left out, so its count can be short.", "Energies are from the valence-band top, and states are counted down to −12 eV. A shell may have gaps between its marks, so its centre is a mean and needn't be a level. Weight in a distant band can pull a mark far out, and the centre too.", "The shares of the highest filled and the lowest empty state are means over any states that are degenerate with them. Those within 0.3 eV can differ, since a flatter band nearby can outweigh that state.", "The rest of the states lies in shells that aren't named, such as most elements' outer s, or in no orbital, as between the atoms. Most metals' empty p shells aren't projected on, so their neighbours' counts and shares take in part of that weight.", "These states are calculated without spin–orbit coupling, which would split Ta 5d.", "The remaining notes are on the crystal's structure and ground state.", "In a wide-gap oxide of Ti, V, Nb, Ta, Mo or W, the gap in r²SCAN is typically 0 to 15% below the measured edge of absorption, by our tests.", "With spin–orbit coupling a gap in r²SCAN is usually too narrow, so it needn't be nearer the real one than the gap without."], "values": {"filled_shells": {"Ta 5d": {"electrons_per_atom": 2.3, "centre_eV": -3.68, "lower_mark_eV": -5.4, "upper_mark_eV": -1.5}, "O 2p": {"electrons_per_atom": 4.9, "centre_eV": -2.27, "lower_mark_eV": -4.9, "upper_mark_eV": -0.4}}, "shares_within_0.3_eV_of_the_valence_band_top_percent": {"O 2p": 97, "Ta 5d": 2, "the rest": 2}, "shares_within_0.3_eV_of_the_conduction_band_bottom_percent": {"Ta 5d": 86, "O 2p": 11, "the rest": 3}, "shares_of_the_highest_filled_state_percent": {"O 2p": 97, "Ta 5d": 1, "the rest": 2}, "shares_of_the_lowest_empty_state_percent": {"Ta 5d": 88, "O 2p": 9, "the rest": 3}}, "structure": {"cell": {"a": 6.219, "c": 36.579}, "sites": [["Li", "12c", 0, 0, 0.1476], ["Ta", "6b", 0, 0, 0], ["Ta", "18e", 0.3586, 0, 0.25], ["O", "12c", 0, 0, 0.0933], ["O", "18e", 0.756, 0, 0.25], ["O", "36f", 0.0575, 0.2872, 0.531]], "relaxed_in": "r²SCAN", "starting_structure": "a calculated one from the Materials Project"}, "ground_state": {"method": "r²SCAN", "program": "our DFT code", "energy_above_hull_meV_per_atom": 31, "magnetic_order": "none"}, "run_times": {"this_property": ["Our DFT code, r²SCAN single point with density of states (34 atoms, 5×5×5 k-mesh, 11×11×11 k-mesh for the density of states): 2.5 min on 16 vCPUs (Intel Xeon)."]}}